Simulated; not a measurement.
{"material": "amorphous SiO₂/largely crystalline HfO₂ with an oxide layer of 75% Ac and 25% Y", "family": "dipole layers between amorphous silica and largely crystalline hafnia", "design": {"dopant": "Y", "codopant": "Ac", "share": 75}, "added_cations_1e14_per_cm2": {"Ac": 5.44, "Y": 1.81}, "method": "Learned potentials made this structure. NEP89 quenched the two films, and PET-MAD relaxed them, and then, with every mass set to 25 u, melted the middle of the stack at 5000 K, held it at 3200 K for 4.5 ps, cooled it to 1400 K in 9 ps and then to 100 K, and relaxed it. r²SCAN at 500 eV (PAW, Γ point, dipole correction) then relaxed it for up to 12 steps, towards 0.12 eV/Å. Atoms tagged 0 stayed where the potentials put them, and those tagged 2 moved as one body. The undoped stacks' and crystalline oxides' values were calculated beforehand in the DFT code, with the same PAW files. A threshold shift is the vacuum step of a blank, which is the same stack with a layer of HfO₂, less this stack's.", "check_against_measurements": "This method missed its check: for six elements, differences between mean shifts were 0.32 V off, where 0.25 was allowed and predicting no change gives 0.44. That supports a large change's direction, and not its size. The other quantities are unchecked. No measured shift was compared for Ac. Measured with Y alone, in other stacks: −0.14 V for 0.1 nm of its oxide, and −0.22 V for 0.7 nm (Zheng et al., IEEE Transactions on Electron Devices, 2022).", "limits": "There is no silicon channel, gate metal or fixed charge, and the layer was put at the interface by hand. The potentials have no explicit long-range electrostatics. PET-MAD's energies favour large dipoles more than r²SCAN's do, so it probably exaggerates differences between layers. The slab's free faces can set its gap. The melt's height is fixed by an assumed volume for each oxide, which the added thickness mostly repeats.", "note": "This is one small glass. Its step scatters from glass to glass by 0.6 to 1.2 V, depending on the layer, so only the mean of many is a prediction. A state's shares are as the DFT code divides it among the atoms, and another division would give other shares.", "zero_of_the_shifts": "The blank only adds HfO₂ to HfO₂, which should shift nothing, yet its vacuum step lies 0.26 ± 0.05 V from that of the stack with no layer, for an unknown cause. So the zero of these shifts is unsure by about that much, and those from the blank were mostly more negative than the measured ones.", "threshold_shift_of_all_cells_V": {"mean": -0.555, "standard_error": 0.07, "cells": 128, "mean_from_the_stack_with_no_layer": -0.291}, "r2SCAN": {"vacuum_step_hafnia_less_silica_eV": -0.65, "slab_gap_eV": 4.377, "highest_filled_state_shares": {"O": 0.93, "Si": 0.0, "Hf": 0.03, "Ac": 0.03, "Y": 0.01}, "lowest_empty_state_shares": {"O": 0.64, "Si": 0.09, "Hf": 0.09, "Ac": 0.17, "Y": 0.02}, "threshold_shift_V": -0.812, "largest_force_left_eV_per_angstrom": 0.084, "dopants": {"Ac": {"effective_coordination_number": 6.3, "oxygen_bond_angstrom": 2.56, "share_of_its_oxygens_on_Si": 0.43, "share_of_its_oxygens_on_Hf": 0.63}, "Y": {"effective_coordination_number": 4.96, "oxygen_bond_angstrom": 2.214, "share_of_its_oxygens_on_Si": 0.6, "share_of_its_oxygens_on_Hf": 0.4}}, "Si_O_Si_bridges": 41, "oxygens_on_one_Si": 14, "O_O_bonds": 0}, "structure_from_the_learned_potentials": {"cell_angstrom": [10.5, 10.5, 30.0], "elements": "O Si O O O O O O O O O O O Si Si Si O O Si Si O O O O Si Si O Si Si O Si O Si O O O O Si O Si Si O O O Si O O O O O Si O O O O O O O Si O Si O Si O O Si Si Si Si O O O Hf O O Hf Hf O O O O O O O O O O O O Hf O O O Hf O Hf O O O O O O Hf O Hf O O Hf Hf Hf O O Hf O O O Hf Hf O O O O Hf O Hf Hf O Hf O Hf O Hf O O Hf Hf O O O Hf O O O Hf O O Ac O O Ac Ac Y O O Ac O Ac Ac O O O O Y O", "tags": "01100111000100001100110111110001100100111000001010010110000111100011001111121122222111212221111211212221112211212222112211212122112221122211121211111111111111111111", "positions_angstrom": [[9.02, 7.674, 6.338], [5.922, 6.242, 16.937], [3.322, 7.198, 10.951], [6.569, 7.898, 8.948], [5.704, 0.952, 7.99], [5.786, 6.286, 10.714], [7.061, 2.468, 14.772], [2.663, 1.415, 10.336], [7.184, 9.766, 6.4], [5.627, 4.313, 5.772], [6.888, 3.154, 7.657], [10.257, 0.929, 14.601], [9.786, 10.264, 6.298], [10.114, 6.482, 6.676], [3.222, 9.884, 6.618], [6.782, 3.162, 6.029], [4.618, 7.163, 16.6], [8.7, 7.538, 10.569], [4.653, 4.762, 7.038], [9.652, 3.538, 6.313], [4.107, 4.512, 11.111], [2.446, 4.21, 15.046], [3.261, 10.345, 8.17], [5.712, 2.66, 10.064], [7.552, 2.721, 13.232], [2.069, 7.752, 10.071], [1.896, 9.41, 10.072], [10.398, 6.814, 14.283], [9.175, 4.836, 8.935], [6.327, 1.685, 5.538], [5.993, 0.391, 6.466], [7.433, 9.804, 10.682], [4.546, 10.033, 13.638], [0.166, 2.249, 6.171], [3.303, 5.57, 6.613], [0.741, 7.251, 10.862], [5.41, 5.811, 8.004], [2.508, 6.942, 7.03], [5.95, 9.749, 12.869], [5.164, 3.326, 11.436], [7.87, 8.622, 9.667], [2.224, 7.022, 8.623], [3.272, 8.268, 6.538], [9.987, 6.098, 8.268], [8.67, 9.215, 6.829], [1.891, 0.118, 5.997], [6.055, 4.949, 16.001], [4.352, 3.371, 7.874], [6.395, 3.65, 12.456], [10.084, 5.055, 5.866], [0.534, 0.724, 6.7], [9.771, 5.0, 10.492], [1.067, 7.062, 6.319], [3.358, 10.379, 12.515], [8.985, 3.429, 13.468], [8.748, 9.251, 8.45], [8.274, 3.358, 5.457], [9.363, 3.619, 7.896], [5.638, 2.512, 8.463], [4.248, 2.272, 12.298], [7.39, 10.228, 12.25], [4.481, 6.136, 13.096], [9.822, 6.516, 11.177], [4.597, 10.316, 5.898], [0.81, 0.624, 8.33], [6.348, 6.304, 9.204], [2.95, 1.364, 11.953], [4.389, 6.091, 11.514], [2.168, 0.381, 9.22], [7.698, 5.417, 9.199], [8.608, 9.634, 13.102], [9.672, 6.475, 12.81], [7.28, 7.406, 19.18], [3.677, 5.88, 20.259], [7.224, 8.681, 20.9], [1.891, 0.708, 24.11], [2.067, 9.758, 20.259], [5.626, 5.928, 18.542], [3.64, 7.106, 24.542], [3.64, 9.913, 24.483], [7.139, 9.915, 24.491], [7.142, 1.857, 24.541], [3.641, 4.664, 24.488], [6.967, 0.653, 20.287], [7.131, 3.429, 20.879], [2.448, 8.574, 18.608], [8.881, 4.711, 22.534], [3.945, 8.847, 14.539], [8.89, 7.432, 22.727], [8.89, 0.71, 24.113], [5.389, 9.959, 22.529], [5.51, 8.564, 18.852], [9.126, 6.449, 19.259], [5.436, 9.797, 20.43], [0.178, 9.097, 20.651], [1.891, 5.958, 24.115], [9.835, 8.101, 15.14], [3.446, 1.749, 17.003], [8.88, 9.959, 22.529], [8.67, 1.93, 17.198], [7.138, 4.666, 24.496], [5.39, 4.71, 22.534], [5.392, 0.709, 24.114], [6.384, 0.774, 17.437], [5.433, 4.656, 20.32], [3.692, 8.812, 20.979], [3.64, 1.854, 24.541], [0.141, 3.295, 23.015], [0.127, 1.678, 18.063], [1.892, 4.64, 20.371], [1.888, 4.706, 22.532], [8.186, 3.953, 18.602], [3.642, 8.544, 23.012], [1.891, 2.18, 22.723], [5.391, 7.431, 22.729], [1.888, 9.955, 22.528], [1.7, 4.645, 16.9], [8.707, 4.788, 20.362], [0.138, 9.914, 24.48], [0.142, 7.106, 24.541], [4.116, 0.47, 19.489], [9.311, 1.363, 19.591], [0.141, 8.543, 23.011], [0.054, 3.963, 20.861], [7.141, 3.3, 23.018], [8.798, 10.086, 20.384], [7.142, 7.108, 24.543], [3.641, 3.295, 23.014], [1.459, 5.946, 18.901], [7.263, 2.047, 18.829], [0.142, 1.855, 24.54], [8.889, 5.96, 24.118], [5.393, 2.182, 22.729], [6.99, 5.976, 20.633], [3.427, 6.686, 18.405], [5.392, 5.959, 24.119], [8.891, 2.183, 22.727], [0.14, 4.664, 24.486], [5.416, 3.059, 18.929], [3.451, 2.294, 18.891], [3.545, 3.388, 20.782], [1.891, 7.429, 22.725], [1.613, 3.339, 18.715], [7.14, 8.549, 23.015], [3.539, 4.647, 17.626], [8.514, 9.054, 18.684], [8.411, 4.193, 16.18], [1.677, 0.955, 19.337], [7.338, 7.022, 17.054], [4.423, 9.973, 16.996], [0.088, 7.931, 17.761], [3.259, 6.792, 14.704], [0.318, 3.136, 16.492], [4.775, 0.698, 14.728], [0.476, 9.745, 13.224], [1.619, 1.752, 12.738], [4.618, 3.03, 15.316], [8.393, 0.026, 15.85], [2.037, 6.66, 16.63], [7.527, 1.353, 12.353], [10.374, 5.466, 15.21], [1.364, 7.386, 13.818], [0.499, 2.955, 14.21], [0.062, 10.401, 17.247]]}, "structure_after_r2SCAN": {"cell_angstrom": [10.5, 10.5, 30.0], "elements": "O Si O O O O O O O O O O O Si Si Si O O Si Si O O O O Si Si O Si Si O Si O Si O O O O Si O Si Si O O O Si O O O O O Si O O O O O O O Si O Si O Si O O Si Si Si Si O O O Hf O O Hf Hf O O O O O O O O O O O O Hf O O O Hf O Hf O O O O O O Hf O Hf O O Hf Hf Hf O O Hf O O O Hf Hf O O O O Hf O Hf Hf O Hf O Hf O Hf O O Hf Hf O O O Hf O O O Hf O O Ac O O Ac Ac Y O O Ac O Ac Ac O O O O Y O", "tags": "01100111000100001100110111110001100100111000001010010110000111100011001111121122222111212221111211212221112211212222112211212122112221122211121211111111111111111111", "positions_angstrom": [[9.02, 7.674, 6.338], [5.7, 6.162, 16.667], [3.313, 7.248, 10.932], [6.569, 7.898, 8.948], [5.704, 0.952, 7.99], [5.783, 6.315, 10.707], [6.854, 2.427, 14.598], [2.644, 1.513, 10.225], [7.184, 9.766, 6.4], [5.627, 4.313, 5.772], [6.888, 3.154, 7.657], [10.157, 0.87, 14.458], [9.786, 10.264, 6.298], [10.114, 6.482, 6.676], [3.222, 9.884, 6.618], [6.782, 3.162, 6.029], [4.435, 7.136, 16.336], [8.693, 7.56, 10.538], [4.653, 4.762, 7.038], [9.652, 3.538, 6.313], [4.058, 4.554, 10.855], [2.174, 4.191, 14.792], [3.261, 10.345, 8.17], [5.659, 2.609, 10.053], [7.387, 2.719, 13.095], [2.044, 7.762, 10.066], [1.858, 9.422, 10.056], [10.231, 6.836, 14.218], [9.175, 4.836, 8.935], [6.327, 1.685, 5.538], [5.993, 0.391, 6.466], [7.35, 9.838, 10.577], [4.419, 9.968, 13.431], [0.166, 2.249, 6.171], [3.303, 5.57, 6.613], [0.714, 7.24, 10.836], [5.41, 5.811, 8.004], [2.508, 6.942, 7.03], [5.875, 9.66, 12.771], [5.064, 3.379, 11.352], [7.85, 8.63, 9.65], [2.224, 7.022, 8.623], [3.272, 8.268, 6.538], [9.987, 6.098, 8.268], [8.67, 9.215, 6.829], [1.891, 0.118, 5.997], [5.812, 4.899, 15.704], [4.352, 3.371, 7.874], [6.306, 3.728, 12.327], [10.084, 5.055, 5.866], [0.534, 0.724, 6.7], [9.774, 4.988, 10.472], [1.067, 7.062, 6.319], [3.381, 10.404, 12.216], [8.84, 3.386, 13.317], [8.748, 9.251, 8.45], [8.274, 3.358, 5.457], [9.363, 3.619, 7.896], [5.638, 2.512, 8.463], [4.092, 2.413, 12.256], [7.271, 10.243, 12.144], [4.384, 5.964, 13.002], [9.785, 6.512, 11.15], [4.597, 10.316, 5.898], [0.81, 0.624, 8.33], [6.348, 6.304, 9.204], [2.891, 1.404, 11.845], [4.35, 6.079, 11.43], [2.168, 0.381, 9.22], [7.698, 5.417, 9.199], [8.507, 9.685, 12.975], [9.531, 6.435, 12.753], [7.008, 7.284, 18.928], [3.413, 5.764, 19.976], [6.926, 8.561, 20.626], [1.588, 0.59, 23.826], [1.784, 9.688, 19.981], [5.378, 5.826, 18.262], [3.337, 6.988, 24.258], [3.336, 9.796, 24.199], [6.835, 9.797, 24.207], [6.838, 1.739, 24.257], [3.337, 4.546, 24.204], [6.656, 0.524, 20.01], [6.83, 3.312, 20.617], [2.176, 8.536, 18.346], [8.577, 4.593, 22.25], [3.705, 8.772, 14.228], [8.586, 7.314, 22.443], [8.586, 0.592, 23.829], [5.086, 9.841, 22.245], [5.182, 8.409, 18.6], [8.859, 6.363, 19.071], [5.137, 9.666, 20.151], [-0.111, 9.004, 20.351], [1.587, 5.84, 23.831], [9.657, 8.157, 14.986], [3.1, 1.635, 16.784], [8.576, 9.841, 22.245], [8.435, 1.86, 16.988], [6.835, 4.548, 24.212], [5.086, 4.592, 22.25], [5.088, 0.591, 23.83], [6.11, 0.675, 17.199], [5.148, 4.541, 20.021], [3.388, 8.693, 20.712], [3.337, 1.736, 24.257], [-0.162, 3.177, 22.731], [-0.139, 1.629, 17.853], [1.61, 4.558, 20.086], [1.585, 4.588, 22.248], [7.862, 3.874, 18.361], [3.339, 8.426, 22.728], [1.588, 2.062, 22.439], [5.087, 7.313, 22.445], [1.584, 9.837, 22.244], [1.433, 4.633, 16.652], [8.416, 4.681, 20.097], [-0.165, 9.796, 24.196], [-0.162, 6.988, 24.257], [3.792, 0.33, 19.239], [9.009, 1.268, 19.369], [-0.162, 8.425, 22.727], [-0.23, 3.853, 20.575], [6.837, 3.182, 22.734], [8.505, 9.985, 20.096], [6.838, 6.99, 24.259], [3.338, 3.177, 22.73], [1.199, 5.888, 18.643], [6.979, 1.929, 18.566], [-0.161, 1.737, 24.256], [8.586, 5.843, 23.834], [5.089, 2.064, 22.445], [6.691, 5.86, 20.378], [3.205, 6.643, 18.142], [5.088, 5.842, 23.835], [8.587, 2.065, 22.443], [-0.164, 4.547, 24.202], [5.117, 2.944, 18.649], [3.153, 2.164, 18.668], [3.261, 3.288, 20.524], [1.587, 7.311, 22.441], [1.385, 3.298, 18.445], [6.837, 8.431, 22.731], [3.299, 4.635, 17.308], [8.2, 8.965, 18.405], [8.192, 4.153, 15.958], [1.373, 0.959, 19.22], [7.142, 6.884, 16.813], [4.126, 9.873, 16.727], [-0.173, 7.834, 17.557], [3.082, 6.69, 14.518], [0.073, 3.097, 16.278], [4.565, 0.624, 14.532], [0.417, 9.72, 13.073], [1.519, 1.66, 12.6], [4.376, 2.982, 15.178], [8.187, -0.068, 15.63], [1.867, 6.658, 16.415], [7.312, 1.369, 12.191], [10.17, 5.563, 15.241], [1.192, 7.343, 13.701], [0.344, 2.851, 14.048], [-0.162, 10.349, 17.101]]}, "run_times": ["melt and quench of 2 cells with the learned potential PET-MAD, 64 runs (164 atoms): 2,298 to 8,428 s each on 4 vCPUs (AMD EPYC, Intel Xeon).", "r²SCAN relaxation, 128 runs (164 atoms): 363 to 3,059 s each on 16 vCPUs (AMD EPYC, Intel Xeon).", "HSE06 single point, 4 runs (164 atoms): 1,008 to 1,417 s each on 16 vCPUs (AMD EPYC, Intel Xeon)."]}